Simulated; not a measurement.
{"formula": "Y2OS2", "space_group": "P2_1/c", "property": "Seebeck coefficient against doping and temperature", "of": {"carriers": "electrons"}, "method": {"name": "Boltzmann equation at a constant relaxation time, on r²SCAN's bands with spin–orbit coupling", "program": "The DFT code and BoltzTraP2 26.3.1", "known_error": "In our only tests with gaps over 1 eV in r²SCAN, on three oxides and TiCoSb, whose gaps reach 2.2 eV, it fell short of all 14 measured coefficients, typically by a third. Our checks add no k-points between the lines that a note describes, so a value can occasionally be off by several times what they show, above all where many bands cross near an edge, as in a supercell."}, "notes": ["Each mass is that of one parabolic band with as many electrons and the same conductivity or Seebeck coefficient.", "The values without an axis are for grains of all orientations side by side. In so low a symmetry the axes are the conductivity's principal ones, which are found anew at each doping and temperature.", "While one sign of carrier conducts, the coefficient depends on how the relaxation time changes with energy, and not on its length. The second set of values has scattering in proportion to the density of states, which in doped crystals missed measurements by more, nearly always falling short, and sometimes had the wrong sign.", "Doping only moves the Fermi level in the static crystal's bands, which is crude at 10²¹ per cm³. Phonon drag and polarons are left out, and whether the crystal can be so doped or so heated isn't calculated.", "The remaining notes are on the crystal's structure and ground state.", "The gap in r²SCAN is typically 20 to 30% too narrow, by our tests."], "caution": "Some of these results are doubtful; see the notes after them.", "values": {"net_doping_per_cm3": [1e+18, 1e+19, 1e+20, 1e+21], "seebeck_coefficient_microvolt_per_K": {"300 K": [-694, -496, -300, -123], "600 K": [-765, -567, -369, -174], "900 K": [-792, -593, -395, -195]}, "seebeck_coefficient_with_scattering_by_density_of_states_microvolt_per_K": {"300 K": [-641, -443, -251, -97], "600 K": [-750, -552, -355, -176], "900 K": [-798, -600, -402, -210]}, "seebeck_coefficient_by_axis_microvolt_per_K": {"best conducting": {"300 K": [-701, -503, -308, -132], "600 K": [-775, -576, -378, -183], "900 K": [-799, -600, -402, -201]}, "second": {"300 K": [-678, -480, -284, -102], "600 K": [-743, -545, -347, -151], "900 K": [-772, -574, -375, -176]}, "third": {"300 K": [-705, -507, -312, -133], "600 K": [-766, -568, -370, -171], "900 K": [-798, -600, -401, -204]}}, "conductivity_over_relaxation_time_1e18_per_ohm_m_s": {"300 K": [0.011, 0.11, 1.1, 9.7], "600 K": [0.0092, 0.092, 0.92, 8.5], "900 K": [0.0081, 0.081, 0.81, 7.6]}, "conductivity_over_relaxation_time_by_axis_1e18_per_ohm_m_s": {"best conducting": {"300 K": [0.02, 0.2, 2.0, 18], "600 K": [0.018, 0.18, 1.8, 17], "900 K": [0.016, 0.16, 1.6, 16]}, "second": {"300 K": [0.011, 0.11, 1.1, 8.8], "600 K": [0.008, 0.08, 0.79, 6.8], "900 K": [0.0063, 0.063, 0.63, 5.6]}, "third": {"300 K": [0.0021, 0.021, 0.21, 1.9], "600 K": [0.0018, 0.018, 0.18, 1.7], "900 K": [0.0016, 0.016, 0.16, 1.5]}}, "fermi_level_above_the_conduction_band_bottom_eV": {"300 K": [-0.15, -0.09, -0.02, 0.06], "600 K": [-0.35, -0.23, -0.11, 0.03], "900 K": [-0.56, -0.39, -0.21, -0.01]}, "conductivity_mass_in_electron_masses": {"300 K": [2.5, 2.5, 2.5, 2.9], "600 K": [3.0, 3.0, 3.1, 3.3], "900 K": [3.5, 3.5, 3.5, 3.7]}, "seebeck_mass_in_electron_masses": {"300 K": [4.7, 4.7, 4.7, 4.6], "600 K": [4.1, 4.1, 4.1, 3.8], "900 K": [3.4, 3.4, 3.3, 3.1]}, "highest_power_factor_over_relaxation_time_1e10_W_per_m_K2_s": {"300 K": 15, "600 K": 26, "900 K": 29}, "doping_at_that_power_factor_per_cm3": {"300 K": 6e+20, "600 K": 9e+20, "900 K": 1e+21}, "seebeck_coefficient_at_that_power_factor_microvolt_per_K": {"300 K": -158, "600 K": -180, "900 K": -195}, "gap_of_these_bands_eV": 2.94}, "structure": {"cell": {"a": 8.282, "b": 6.89, "c": 6.866, "beta": 99.48}, "sites": [["Y", "4e", 0.0757, 0.1444, 0.3217], ["Y", "4e", 0.3612, 0.5541, 0.2497], ["O", "4e", 0.1166, 0.0872, 0.6494], ["S", "4e", 0.1801, 0.6335, 0.5758], ["S", "4e", 0.4241, 0.2234, 0.4694]], "relaxed_in": "r²SCAN", "starting_structure": "a measured one from the Crystallography Open Database"}, "ground_state": {"method": "r²SCAN", "program": "dft", "energy_above_hull_meV_per_atom": 11, "magnetic_order": "none"}, "notes_on_the_results": {"notes": ["The bands have a gap of 2.94 eV, against a gap of 2.95 eV without spin–orbit coupling.", "Within 0.3 eV of their bottom, the conduction bands have minima at a point near k = (0.5, 0.33, 0) (2 valleys). Here k is in the reciprocal axes of the conventional cell. Valleys with a barrier of under 15 meV between them count as one. Where two bands cross, the interpolation can make the crossing look like a valley.", "The sums count the calculated bands' states within 1.2 eV of the band edges, with BoltzTraP2's limit on the Fermi function's argument (fd._FD_XMAX) set to 60. For the second set, our script finds the mean squared velocity at each energy in bins of 0.005 meV, on up to eight randomly shifted k-meshes.", "BoltzTraP2 interpolated the bands from 1,081 k-points that symmetry leaves distinct, and misses further points near the edges by about 1 meV. The crystal's lattice planes lie up to 8.2 Å apart, so each k-point near a band edge was put on a line of 16 across the zone, at right angles to those planes. As a check, the sums were repeated with lines of half as many, and with a Fourier series that is smoother from one line to the next, each time with other random shifts. That changes the given tables of Seebeck coefficients and conductivities by 4% or less, with a coefficient's size taken as at least 86 μV/K and at most 500.", "The highest power factor is sought among the dopings of 10¹⁷ to 10²¹ per cm³ that give the coefficient the carriers' own sign, and leave the Fermi level within 0.5 eV of the gap. At 900 K it is still rising at one of those limits."]}, "run_times": {"this_property": ["r²SCAN+SOC single point with band energies, 7 runs (20 atoms, 24 k-points): from 34 s (bands at 33 k-points) to 5.3 min (bands at 216 k-points) on 16 vCPUs, summing to 22 min.", "BoltzTraP2, band interpolation and Boltzmann transport, 3 runs (20 atoms, 16 bands): from 17 s to 23 s (both of those: 1,081 irreducible k-points) on 4 vCPUs (AMD EPYC), summing to 58 s.", "BoltzTraP2, band interpolation and search for valleys (20 atoms, 16 bands, 224 irreducible k-points): 2 s on 4 vCPUs (AMD EPYC).", "Together these used 6.1 vCPU-hours."]}}